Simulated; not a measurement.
{"formula": "HgIn2Te4", "space_group": "I-42m", "property": "relaxed structure and ground state", "method": {"name": "B3LYP", "program": "dft", "in_general": "The crystal is relaxed with density functional theory in a plane-wave PAW code, using B3LYP, a hybrid functional that was fitted to molecules, with a fifth of exact exchange, with spin. DFT starts from a learned potential's guess (PET-MAD or PET-OMat) where that lies near the starting structure, and from the starting structure too where the guess goes far. A few collinear magnetic orders are tried wherever a moment survives, and the relaxation keeps the starting symmetry unless such an order lowers it. All this is at 0 K, for perfectly ordered crystals, without zero-point energy, spin–orbit coupling, a Hubbard U or long-range dispersion forces. Here r²SCAN relaxes each crystal first and searches its magnetic orders. B3LYP then relaxes it again on a coarser k-mesh, and its energy is corrected to the usual mesh by the change that r²SCAN shows between the two. In HSE06, where we tested it, that leaves an error of about 2 meV per atom in an insulator, and up to 20 in a metal. Where both functionals give a crystal no moments and a gap of over 0.15 eV, and r²SCAN shows that the coarser mesh displaces its structure, that is corrected in the same way.", "caveats": ["Spin–orbit coupling, which is left out, may narrow this gap. In our tests on 257 tellurides, pooled over methods from PBE and r²SCAN to hybrids and G₀W₀, it took 0.2 eV off the gap in the median, and up to 0.6.", "Two orderings of Hg and In have been reported. This is the one in I-42m, and the one in I-4 is calculated apart."]}, "values": {"volume_Å3_per_atom": 38.78, "density_g_per_cm3": 5.75, "formation_energy_eV_per_atom": -0.412, "band_gap_eV": 1.32, "least_direct_gap_eV": 1.32, "magnetic_order": "none"}, "structure": {"cell": {"a": 6.407, "c": 13.224}, "sites": [["Hg", "2a", 0, 0, 0], ["In", "4d", 0, 0.5, 0.25], ["Te", "8i", 0.2707, 0.2707, 0.1187]], "relaxed_in": "B3LYP", "starting_structure": "a guess, made by ordering Hg and In as in a defect stannite, in the cell of an entry of the Crystallography Open Database", "before_relaxation": {"space_group": "I-42m", "cell": {"a": 6.186, "c": 12.37}, "sites": [["Hg", "2a", 0, 0, 0], ["In", "4d", 0, 0.5, 0.25], ["Te", "8i", 0.273, 0.273, 0.113]]}}, "notes_on_the_results": {"notes": ["Relaxed HgIn₂Te₄: space group I-42m, 7 atoms in the primitive cell, 38.78 Å³ per atom, 5.75 g/cm³", "Neighbours: Hg has 4 Te at 2.91 Å [HgTe₄ tetrahedron, angles 107 to 115°]. In has 4 Te at 2.86 Å [InTe₄ tetrahedron, angles 105 to 112°]. Te has 2 In at 2.86 Å and 1 Hg at 2.91 Å.", "Formation energy: −0.412 eV per atom, from solid Hg (space group R-3m), tetragonal In (space group I4/mmm) and trigonal Te (space group P3_121).", "Magnetism: no moments.", "r²SCAN had relaxed the crystal to 36.03 Å³ per atom.", "Band gap (B3LYP): 1.32 eV, direct, at Γ. Spin–orbit coupling, which is left out, may narrow this gap. In our tests on 257 tellurides, pooled over methods from PBE and r²SCAN to hybrids and G₀W₀, it took 0.2 eV off the gap in the median, and up to 0.6. On this structure r²SCAN's gap is 0.77 eV, and direct."]}, "run_times": {"this_calculation": ["The learned potential PET-MAD, first guess at the structure, which DFT may not use (7 atoms): 16 s on 4 vCPUs (AMD EPYC).", "r²SCAN single point, 4 runs (7 atoms): from 9 s (128 k-points) to 27 s (36 k-points, spin-polarised) on 4 vCPUs, summing to 56 s.", "r²SCAN relaxation, 2 runs (7 atoms): 17 s (147 k-points, 2 steps) and 83 s (75 k-points, 4 steps) on 4 vCPUs.", "B3LYP relaxation (7 atoms, 32 k-points, 6 steps): 2.2 min on 16 vCPUs (AMD EPYC).", "r²SCAN single point with band energies, 2 runs (7 atoms, 75 k-points): 7 s (bands at 3 k-points) and 51 s (bands at 61 k-points) on 4 vCPUs.", "B3LYP single point (7 atoms, 75 k-points): 46 s on 16 vCPUs (Intel Xeon).", "B3LYP single point with band energies (7 atoms, 75 k-points, bands at 2 k-points): 87 s on 16 vCPUs (Intel Xeon).", "Together these used 87 vCPU-minutes."]}}